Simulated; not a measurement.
{"series": "recombinative desorption, as the top layers change (reaction: Cl* + H* → HCl(g); crystal: Ge; face: (001)-2×1; cover of the other sites: none; site: neighbouring atoms of two dimers in one row)", "what_changes": "the top layers", "about": "These values are gathered from the members' own records, and the series may have further members that aren't given here. A pair of members is compared in the methods that have both. The methods disagree on it if two put it in opposite orders, each by more than any stated margin, and it's otherwise too close to tell if one is within that margin. Signs are counted likewise. A percentage is null where the mean size is within the margin. Agreement between methods doesn't show that they're right.", "quantities": [{"quantity": "the barrier from the lowest earlier minimum on the surface to the saddle, in eV", "methods_and_checks": ["Plane-wave PAW DFT on slabs in the DFT code, with no zero-point terms. A learned potential proposed the structures, r²SCAN+rVV10 converged them, and any other method is a single point on those. This sort of step missed our check against measurements. Against 6 measured barriers to the desorption of H₂ from Si, Ge and diamond, and of HCl and HBr from Ge, with zero-point terms added and the lowest of our mechanisms for each, r²SCAN+rVV10 was off by 0.33 eV on average (15% of their mean size), and too high in 4. On the same structures the error was 0.34 eV (15%) in HSE06-D3(BJ), 0.43 eV (19%) in rev-vdW-DF2, 0.49 eV (21%) in RPBE. Of 8 differences over 0.3 eV between those cases, r²SCAN+rVV10 had the right sign in 8, and was off by 0.63 eV (39%) on average. Most of the references rest on desorption peaks with an assumed prefactor, and are uncertain by about 15%. The largest misses, on diamond, are each for one mechanism. RPBE has no dispersion term, so can put a state that dispersion binds, as it does a large adsorbed molecule, far too high. The methods' agreement is therefore also counted without it."], "members": [{"member": "the crystal's own, at neighbouring atoms of two dimers in one row (Ge–Cl and Ge–H)", "r²SCAN+rVV10": 1.39, "HSE06-D3(BJ)": 1.38, "rev-vdW-DF2": 1.16, "RPBE": 1.2}, {"member": "with its top layer of Si, at neighbouring atoms of two dimers in one row (Si–Cl and Si–H)", "note": "Its own record lists a doubt. Its saddle is very loose, or another motion's.", "r²SCAN+rVV10": 2.52, "HSE06-D3(BJ)": 2.3, "rev-vdW-DF2": 1.97, "RPBE": 1.95}], "agreement": {"margin": 0.03, "all methods but RPBE": {"on_each_member's_sign": {"agree": 2, "disagree": 0}, "on_each_pair's_order": {"agree": 1, "disagree": 0}}, "all methods": {"on_each_member's_sign": {"agree": 2, "disagree": 0}, "on_each_pair's_order": {"agree": 1, "disagree": 0}}, "HSE06-D3(BJ) against r²SCAN+rVV10": {"on_each_member's_sign": {"agree": 2, "disagree": 0}, "on_each_pair's_order": {"agree": 1, "disagree": 0}, "mean_difference": -0.115, "mean_absolute_difference_as_percent_of_the_mean_size": 5.9, "mean_absolute_difference_in_changes_between_members_as_percent_of_their_mean_size": 18.6}, "rev-vdW-DF2 against r²SCAN+rVV10": {"on_each_member's_sign": {"agree": 2, "disagree": 0}, "on_each_pair's_order": {"agree": 1, "disagree": 0}, "mean_difference": -0.39, "mean_absolute_difference_as_percent_of_the_mean_size": 19.9, "mean_absolute_difference_in_changes_between_members_as_percent_of_their_mean_size": 28.3}, "RPBE against r²SCAN+rVV10": {"on_each_member's_sign": {"agree": 2, "disagree": 0}, "on_each_pair's_order": {"agree": 1, "disagree": 0}, "mean_difference": -0.38, "mean_absolute_difference_as_percent_of_the_mean_size": 19.4, "mean_absolute_difference_in_changes_between_members_as_percent_of_their_mean_size": 33.6}}}, {"quantity": "the largest rise on the whole way from the reactants to the products, any desorption included, in eV", "methods_and_checks": ["Plane-wave PAW DFT on slabs in the DFT code, with no zero-point terms. A learned potential proposed the structures, r²SCAN+rVV10 converged them, and any other method is a single point on those. This sort of step missed our check against measurements. Against 6 measured barriers to the desorption of H₂ from Si, Ge and diamond, and of HCl and HBr from Ge, with zero-point terms added and the lowest of our mechanisms for each, r²SCAN+rVV10 was off by 0.33 eV on average (15% of their mean size), and too high in 4. On the same structures the error was 0.34 eV (15%) in HSE06-D3(BJ), 0.43 eV (19%) in rev-vdW-DF2, 0.49 eV (21%) in RPBE. Of 8 differences over 0.3 eV between those cases, r²SCAN+rVV10 had the right sign in 8, and was off by 0.63 eV (39%) on average. Most of the references rest on desorption peaks with an assumed prefactor, and are uncertain by about 15%. The largest misses, on diamond, are each for one mechanism. RPBE has no dispersion term, so can put a state that dispersion binds, as it does a large adsorbed molecule, far too high. The methods' agreement is therefore also counted without it."], "members": [{"member": "the crystal's own, at neighbouring atoms of two dimers in one row (Ge–Cl and Ge–H)", "r²SCAN+rVV10": 1.78, "HSE06-D3(BJ)": 1.71, "rev-vdW-DF2": 1.45, "RPBE": 1.2}, {"member": "with its top layer of Si, at neighbouring atoms of two dimers in one row (Si–Cl and Si–H)", "note": "Its own record lists a doubt.", "r²SCAN+rVV10": 2.83, "HSE06-D3(BJ)": 2.67, "rev-vdW-DF2": 2.27, "RPBE": 1.99}], "agreement": {"margin": 0.03, "all methods but RPBE": {"on_each_member's_sign": {"agree": 2, "disagree": 0}, "on_each_pair's_order": {"agree": 1, "disagree": 0}}, "all methods": {"on_each_member's_sign": {"agree": 2, "disagree": 0}, "on_each_pair's_order": {"agree": 1, "disagree": 0}}, "HSE06-D3(BJ) against r²SCAN+rVV10": {"on_each_member's_sign": {"agree": 2, "disagree": 0}, "on_each_pair's_order": {"agree": 1, "disagree": 0}, "mean_difference": -0.115, "mean_absolute_difference_as_percent_of_the_mean_size": 5.0, "mean_absolute_difference_in_changes_between_members_as_percent_of_their_mean_size": 8.6}, "rev-vdW-DF2 against r²SCAN+rVV10": {"on_each_member's_sign": {"agree": 2, "disagree": 0}, "on_each_pair's_order": {"agree": 1, "disagree": 0}, "mean_difference": -0.445, "mean_absolute_difference_as_percent_of_the_mean_size": 19.3, "mean_absolute_difference_in_changes_between_members_as_percent_of_their_mean_size": 21.9}, "RPBE against r²SCAN+rVV10": {"on_each_member's_sign": {"agree": 2, "disagree": 0}, "on_each_pair's_order": {"agree": 1, "disagree": 0}, "mean_difference": -0.71, "mean_absolute_difference_as_percent_of_the_mean_size": 30.8, "mean_absolute_difference_in_changes_between_members_as_percent_of_their_mean_size": 24.8}}}, {"quantity": "the reaction energy, in eV", "methods_and_checks": ["Plane-wave PAW DFT on slabs in the DFT code, with no zero-point terms. A learned potential proposed the structures, r²SCAN+rVV10 converged them, and any other method is a single point on those. This sort of step missed our check against measurements. Against 6 measured barriers to the desorption of H₂ from Si, Ge and diamond, and of HCl and HBr from Ge, with zero-point terms added and the lowest of our mechanisms for each, r²SCAN+rVV10 was off by 0.33 eV on average (15% of their mean size), and too high in 4. On the same structures the error was 0.34 eV (15%) in HSE06-D3(BJ), 0.43 eV (19%) in rev-vdW-DF2, 0.49 eV (21%) in RPBE. Of 8 differences over 0.3 eV between those cases, r²SCAN+rVV10 had the right sign in 8, and was off by 0.63 eV (39%) on average. Most of the references rest on desorption peaks with an assumed prefactor, and are uncertain by about 15%. The largest misses, on diamond, are each for one mechanism. RPBE has no dispersion term, so can put a state that dispersion binds, as it does a large adsorbed molecule, far too high. The methods' agreement is therefore also counted without it."], "members": [{"member": "the crystal's own, at neighbouring atoms of two dimers in one row (Ge–Cl and Ge–H)", "r²SCAN+rVV10": 1.78, "HSE06-D3(BJ)": 1.71, "rev-vdW-DF2": 1.45, "RPBE": 1.13}, {"member": "with its top layer of Si, at neighbouring atoms of two dimers in one row (Si–Cl and Si–H)", "note": "Its own record lists a doubt.", "r²SCAN+rVV10": 2.83, "HSE06-D3(BJ)": 2.67, "rev-vdW-DF2": 2.27, "RPBE": 1.99}], "agreement": {"margin": 0.03, "all methods but RPBE": {"on_each_member's_sign": {"agree": 2, "disagree": 0}, "on_each_pair's_order": {"agree": 1, "disagree": 0}}, "all methods": {"on_each_member's_sign": {"agree": 2, "disagree": 0}, "on_each_pair's_order": {"agree": 1, "disagree": 0}}, "HSE06-D3(BJ) against r²SCAN+rVV10": {"on_each_member's_sign": {"agree": 2, "disagree": 0}, "on_each_pair's_order": {"agree": 1, "disagree": 0}, "mean_difference": -0.115, "mean_absolute_difference_as_percent_of_the_mean_size": 5.0, "mean_absolute_difference_in_changes_between_members_as_percent_of_their_mean_size": 8.6}, "rev-vdW-DF2 against r²SCAN+rVV10": {"on_each_member's_sign": {"agree": 2, "disagree": 0}, "on_each_pair's_order": {"agree": 1, "disagree": 0}, "mean_difference": -0.445, "mean_absolute_difference_as_percent_of_the_mean_size": 19.3, "mean_absolute_difference_in_changes_between_members_as_percent_of_their_mean_size": 21.9}, "RPBE against r²SCAN+rVV10": {"on_each_member's_sign": {"agree": 2, "disagree": 0}, "on_each_pair's_order": {"agree": 1, "disagree": 0}, "mean_difference": -0.745, "mean_absolute_difference_as_percent_of_the_mean_size": 32.3, "mean_absolute_difference_in_changes_between_members_as_percent_of_their_mean_size": 18.1}}}]}